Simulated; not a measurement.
{"material": "Pm-3n Cr₃Si(100) on I-42m V₃S(110)", "family": "joints between two conductors", "design": {"substrate": "V3S", "film": "Cr3Si", "fit": 1}, "method": "One abrupt interface between two stoichiometric slabs in vacuum, at 0 K, with the film strained to the substrate. Indices are on the axes of each space group's standard setting. Each crystal was relaxed beforehand in r²SCAN+rVV10 in VASP. The learned potential PET-MAD ranked its faces and endings, and with D3 chose the arrangement, and but for magnetic metals and some other magnets set the film's thinning and inner displacements and each slab's far face, which DFT holds as they are. r²SCAN+rVV10 in our DFT code (PAW, 480 eV, dipole correction) relaxed up to 6 Å on each side of the interface, and the same atoms of each slab alone, for up to three pairs of endings. The values are those of the pair with the highest work of separation less the cost of its two cuts, which is the potential's less what the bare slabs gain in DFT.", "check_against_measurements": {"summary": "The works were compared with published values for 30 pairs. The 6 pairs of solid elements, whose values rest on estimated surface energies, were 0.27 J/m² off (root mean square), but the 24 of a metal on a carbide, nitride or boride, mostly measured as liquid drops and then raised by 28% (the median by which the solid metals' calculated surface energies exceed their liquids' measured surface tensions), were 1.3 J/m² too high on average, and their differences hardly beat predicting none (1.15 against 1.26 J/m²). The work functions of 41 faces, nearly all of elements, were 0.31 eV off, and 0.11 eV too low on average. Works between other compounds, and the distance, are unchecked. About a fifth of the library was added after this comparison: most of its magnets, ordered alloys and semimetals, every crystal of over 24 atoms, and those with Pr, Nd or a noble gas.", "properties": {"work of separation": {"bar": "missed, with an error in a change of 1.18 J/m², against a bar of 0.45 and 1.44 for predicting no change", "least_change_taken_as_resolved": "1.45 J/m²"}, "contact potential": {"bar": "missed, with an error in a change of 0.41 eV, against a bar of 0.30 and 0.82 for predicting no change", "least_change_taken_as_resolved": "0.45 eV"}}}, "warnings": ["Nothing tests how far the two crystals would react in time, or whether this interface could be grown. Other faces, endings or oxygen contents can give very different values."], "substrate": {"formula": "V3S", "space_group": "I-42m", "lattice_lengths_A": [9.382, 9.382, 4.521], "face": "(110)", "cells_in_the_ending": 1, "outer_planes_before_relaxing": "V₃, S₂ at 0.7 Å, V at 1.4 Å, V₄ at 2.7 Å", "on_the_relaxed_bare_face": "each element's outermost atom lies at a depth of 0.0 Å for V and 0.1 Å for S", "bare_work_function_eV": 3.57}, "film": {"formula": "Cr3Si", "space_group": "Pm-3n", "lattice_lengths_A": [4.466, 4.466, 4.466], "face": "(100)", "cells_in_the_ending": 1, "outer_planes_before_relaxing": "Cr, Cr₂Si at 1.1 Å, Cr at 2.2 Å", "on_the_relaxed_bare_face": "each element's outermost atom lies at a depth of 0.0 Å for Cr and 0.9 Å for Si", "note": "The lattice lengths are the unstrained crystal's, and the bare levels the strained film's.", "bare_work_function_eV": 4.11}, "fit": "3 cells of Cr₃Si(100) on 2 of V₃S(110), with [010] along [001], in 60.0 Å² and 136 atoms; the film is strained by +1.2% and −1.0% in the plane and +0.1% along its normal", "values": {"work_of_separation_J_per_m2": 4.2, "shortest_distance_across_A": 2.19, "contact_potential_eV": 0.53}, "standard_errors": {"work_of_separation_J_per_m2": 0.14, "contact_potential_eV": 0.32, "shortest_distance_across_A": 0.11}, "definitions": {"work_of_separation_J_per_m2": "The energy to part the interface into two relaxed slabs, with the film still strained.", "shortest_distance_across_A": "The shortest distance between an atom of the substrate and one of the film.", "contact_potential_eV": "The film's work function less the substrate's, on the bare faces that join.", "standard_errors": "Rough allowances for tied endings, a field in a slab, charge in r²SCAN's bands or a semimetal's gap on the k-mesh. They aren't statistical, and leave out the method's own error."}, "search": ["the learned potential PET-MAD, with D3's dispersion, relaxed 32 placings of 2 pairs of endings, and has a work of separation of 4.59 J/m² for this one", "V₃S ends, before relaxing and in one cell of its face, in V₃, S₂ at 0.7 Å, V at 1.4 Å, V₄ at 2.7 Å", "Cr₃Si ends, before relaxing and in one cell of its face, in Cr, Cr₂Si at 1.1 Å, Cr at 2.2 Å"], "other_endings": ["in the same DFT with Cr₃Si ending in Cr₂Si, Cr at 1.1 Å, Cr₂Si at 2.2 Å, which ranks 0.34 J/m² behind: contact potential +1.17 eV and work of separation 3.93 J/m², with a bare work function of 4.74 eV for Cr₃Si and Cr–S nearest across (its joined cell's furthest atom, of V, moved 0.49 Å)", "another pair of endings ties with the first, in this ranking or in the potential's alone, so its values could have come first"], "bonding": "shortest distance across 2.19 Å (Cr–S, the film's atom first); contacts within 1.17 times their covalent radii and 0.7 Å of both atoms' shortest: Cr–S 5.0 per nm² at 2.19–2.73 Å, Cr–V 33.3 per nm² at 2.33–3.05 Å, Si–V 6.7 per nm² at 2.47–2.95 Å", "structure": {"cell_A": [[4.521, 0.0, 0.0], [0.0, 13.269, 0.0], [0.0, 0.0, 38.4]], "symbols": "V V V S S V V V V V V S S V V V V V V S S V V V V V V S S V V V V V V S S V V V V V V S S V V V V V V S S V V V V V V S S V V V Cr Cr Si Cr Cr Cr Si Cr Cr Cr Si Cr Cr Cr Si Cr Cr Cr Si Cr Cr Cr Si Cr Cr Cr Si Cr Cr Cr Si Cr Cr Cr Si Cr Cr Cr Si Cr Cr Cr Si Cr Cr Cr Si Cr Cr Cr Si Cr Cr Cr Si Cr Cr Cr Si Cr Cr Cr Si Cr Cr Cr Si Cr Cr Cr Si Cr", "substrate_atoms": 64, "positions_from_the_learned_potential_A": [[0.97, 6.63, 6.68], [2.3, 2.43, 6.98], [0.04, 4.2, 6.98], [0.06, 1.86, 6.81], [2.32, 4.76, 6.8], [3.44, 6.63, 7.77], [3.38, 1.24, 9.01], [1.12, 5.39, 9.02], [1.06, 2.59, 9.02], [3.31, 4.04, 9.03], [1.23, 13.27, 10.24], [2.28, 4.74, 10.97], [0.02, 1.9, 10.96], [0.0, 4.26, 11.37], [2.26, 2.37, 11.37], [3.43, 0.0, 11.66], [3.43, 6.63, 12.98], [4.51, 2.38, 13.26], [2.24, 4.31, 13.31], [2.24, 1.93, 13.68], [4.51, 4.7, 13.8], [1.22, 6.67, 14.38], [0.98, 1.3, 15.6], [3.44, 5.57, 15.69], [3.4, 2.82, 15.49], [1.16, 4.12, 15.78], [3.33, 0.28, 16.97], [0.2, 5.04, 17.72], [2.14, 2.27, 17.29], [2.45, 4.45, 18.06], [4.44, 2.73, 18.06], [0.98, 0.25, 18.29], [3.23, 13.26, 6.68], [0.04, 9.06, 6.98], [2.3, 10.84, 6.98], [2.32, 8.5, 6.81], [0.06, 11.4, 6.8], [1.18, 13.26, 7.77], [1.12, 7.87, 9.01], [3.38, 12.02, 9.02], [3.32, 9.22, 9.02], [1.05, 10.67, 9.03], [3.49, 6.63, 10.24], [0.02, 11.37, 10.97], [2.28, 8.53, 10.96], [2.26, 10.9, 11.37], [0.0, 9.01, 11.37], [1.17, 6.63, 11.66], [1.17, 13.27, 12.98], [2.29, 9.03, 13.24], [4.47, 10.95, 13.29], [0.04, 8.54, 13.6], [2.21, 11.33, 13.82], [3.37, 0.04, 14.43], [3.4, 7.93, 15.51], [0.97, 12.19, 15.66], [1.2, 9.46, 15.36], [3.35, 10.74, 15.76], [1.32, 6.89, 16.77], [2.16, 11.59, 17.53], [4.45, 9.04, 17.23], [4.38, 11.17, 18.25], [2.16, 9.05, 17.95], [3.7, 7.06, 18.23], [4.27, 7.47, 31.49], [4.27, 5.11, 31.49], [2.01, 8.51, 31.72], [2.02, 6.29, 30.72], [3.12, 8.51, 29.44], [0.91, 8.51, 29.44], [4.27, 6.29, 29.4], [2.01, 6.29, 28.38], [4.27, 7.41, 27.22], [4.27, 5.17, 27.22], [2.01, 8.51, 27.22], [2.01, 6.29, 26.12], [3.14, 8.51, 25.0], [0.89, 8.51, 25.0], [4.27, 6.29, 25.0], [2.0, 6.29, 23.88], [4.25, 7.4, 22.77], [4.27, 5.18, 22.77], [1.99, 8.5, 22.77], [1.94, 6.29, 21.62], [3.04, 8.52, 20.53], [0.86, 8.5, 20.52], [4.14, 6.29, 20.57], [1.74, 6.44, 19.32], [4.27, 3.05, 31.49], [4.27, 0.69, 31.49], [2.01, 4.08, 31.72], [2.02, 1.87, 30.72], [3.12, 4.08, 29.44], [0.91, 4.08, 29.44], [4.27, 1.87, 29.4], [2.01, 1.87, 28.38], [4.27, 2.99, 27.22], [4.27, 0.75, 27.22], [2.01, 4.08, 27.22], [2.01, 1.87, 26.12], [3.14, 4.08, 25.0], [0.89, 4.08, 25.0], [4.27, 1.87, 25.0], [2.02, 1.88, 23.91], [4.29, 2.97, 22.74], [4.3, 0.77, 22.77], [2.01, 4.08, 22.76], [2.08, 1.87, 21.64], [3.16, 4.03, 20.54], [0.9, 4.08, 20.53], [4.41, 1.84, 20.45], [2.18, 1.97, 19.47], [4.27, 11.89, 31.49], [4.27, 9.53, 31.49], [2.01, 12.93, 31.72], [2.02, 10.72, 30.72], [3.12, 12.93, 29.44], [0.91, 12.93, 29.44], [4.27, 10.72, 29.4], [2.01, 10.72, 28.38], [4.27, 11.84, 27.22], [4.27, 9.6, 27.22], [2.01, 12.93, 27.22], [2.01, 10.72, 26.12], [3.14, 12.93, 25.0], [0.89, 12.93, 25.0], [4.27, 10.72, 25.0], [2.01, 10.71, 23.94], [4.29, 11.84, 22.81], [4.26, 9.59, 22.81], [2.05, 12.94, 22.79], [2.02, 10.72, 21.71], [3.21, 12.94, 20.49], [0.93, 12.9, 20.63], [4.27, 10.7, 20.65], [2.02, 10.84, 19.61]], "relaxed_positions_A": [[0.97, 6.63, 6.68], [2.3, 2.43, 6.98], [0.04, 4.2, 6.98], [0.06, 1.86, 6.81], [2.32, 4.76, 6.8], [3.44, 6.63, 7.77], [3.38, 1.24, 9.01], [1.12, 5.39, 9.02], [1.06, 2.59, 9.02], [3.31, 4.04, 9.03], [1.23, 13.27, 10.24], [2.28, 4.74, 10.97], [0.02, 1.9, 10.96], [0.0, 4.26, 11.37], [2.26, 2.37, 11.37], [3.43, 0.0, 11.66], [3.43, 6.63, 12.98], [4.52, 2.38, 13.27], [2.27, 4.29, 13.3], [2.24, 1.93, 13.72], [4.54, 4.72, 13.76], [1.21, 6.65, 14.41], [0.98, 1.27, 15.63], [3.42, 5.52, 15.67], [3.39, 2.78, 15.57], [1.16, 4.07, 15.73], [3.36, 0.21, 17.01], [0.14, 4.93, 17.67], [2.12, 2.19, 17.36], [2.4, 4.39, 18.11], [4.44, 2.67, 18.14], [1.02, 0.09, 18.33], [3.23, 13.26, 6.68], [0.04, 9.06, 6.98], [2.3, 10.84, 6.98], [2.32, 8.5, 6.81], [0.06, 11.4, 6.8], [1.18, 13.26, 7.77], [1.12, 7.87, 9.01], [3.38, 12.02, 9.02], [3.32, 9.22, 9.02], [1.05, 10.67, 9.03], [3.49, 6.63, 10.24], [0.02, 11.37, 10.97], [2.28, 8.53, 10.96], [2.26, 10.9, 11.37], [0.0, 9.01, 11.37], [1.17, 6.63, 11.66], [1.17, 13.27, 12.98], [2.29, 9.03, 13.26], [4.5, 10.93, 13.29], [0.04, 8.55, 13.65], [2.24, 11.34, 13.79], [3.39, 0.03, 14.46], [3.39, 7.87, 15.55], [0.98, 12.14, 15.66], [1.2, 9.4, 15.48], [3.38, 10.67, 15.71], [1.32, 6.8, 16.84], [2.19, 11.47, 17.51], [4.48, 8.87, 17.32], [4.41, 11.03, 18.24], [2.21, 8.99, 18.02], [3.69, 6.91, 18.29], [4.26, 7.4, 31.57], [4.27, 5.04, 31.57], [2.0, 8.43, 31.8], [2.01, 6.22, 30.79], [3.11, 8.43, 29.52], [0.9, 8.43, 29.52], [4.27, 6.22, 29.48], [2.01, 6.22, 28.46], [4.27, 7.34, 27.3], [4.27, 5.1, 27.3], [2.01, 8.43, 27.3], [2.01, 6.22, 26.19], [3.13, 8.43, 25.08], [0.88, 8.43, 25.08], [4.27, 6.22, 25.08], [2.0, 6.22, 23.96], [4.24, 7.33, 22.84], [4.27, 5.1, 22.84], [1.97, 8.42, 22.82], [1.94, 6.21, 21.67], [3.07, 8.45, 20.58], [0.79, 8.42, 20.56], [4.16, 6.21, 20.64], [1.71, 6.36, 19.38], [4.26, 2.97, 31.57], [4.27, 0.61, 31.57], [2.0, 4.01, 31.8], [2.01, 1.8, 30.79], [3.11, 4.01, 29.52], [0.9, 4.01, 29.52], [4.27, 1.8, 29.48], [2.01, 1.8, 28.46], [4.27, 2.92, 27.3], [4.27, 0.68, 27.3], [2.01, 4.01, 27.3], [2.01, 1.8, 26.19], [3.13, 4.01, 25.08], [0.88, 4.01, 25.08], [4.27, 1.8, 25.08], [2.02, 1.8, 23.97], [4.28, 2.89, 22.82], [4.29, 0.69, 22.84], [2.01, 4.01, 22.83], [2.06, 1.8, 21.71], [3.19, 3.96, 20.6], [0.9, 4.01, 20.6], [4.41, 1.75, 20.49], [2.18, 1.88, 19.53], [4.26, 11.82, 31.57], [4.27, 9.46, 31.57], [2.0, 12.86, 31.8], [2.01, 10.64, 30.79], [3.11, 12.86, 29.52], [0.9, 12.86, 29.52], [4.27, 10.64, 29.48], [2.01, 10.64, 28.46], [4.27, 11.76, 27.3], [4.27, 9.52, 27.3], [2.01, 12.86, 27.3], [2.01, 10.64, 26.19], [3.13, 12.85, 25.08], [0.88, 12.85, 25.08], [4.27, 10.64, 25.08], [2.0, 10.64, 24.0], [4.28, 11.76, 22.87], [4.25, 9.52, 22.87], [2.05, 12.86, 22.85], [2.0, 10.64, 21.76], [3.19, 12.88, 20.55], [0.9, 12.83, 20.7], [4.25, 10.64, 20.68], [2.0, 10.79, 19.62]], "largest_force_eV_per_A": 0.018}, "run_times": ["structure search with the learned potential PET-MAD and D3 (136 atoms): 325 s on 16 vCPUs (AMD EPYC).", "r²SCAN+rVV10 relaxation of a slab in our DFT code, 5 runs (64 to 136 atoms): 150 to 1,100 s each on 16 vCPUs (Intel Xeon).", "r²SCAN+rVV10 single point of a slab in our DFT code, 5 runs (64 to 136 atoms): 158 to 702 s each on 16 vCPUs (Intel Xeon)."]}